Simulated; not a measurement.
{"formula": "Bi3GaS6", "space_group": "Cmc2_1", "property": "point defect", "of": {"defect": "Pm on Bi's site", "site": ["Bi", "8b", 0.1861, 0.3959, 0.0706]}, "method": {"name": "r²SCAN+rVV10 supercell at one k-point, searched from several starting structures in PBEsol, corrected for its size, and set against HSE06's band edges, with the 4f electrons of Pm held in the core, as many as Pm³⁺ has", "program": "VASP 6.6.1, with our DFT code for the band edges and the permittivity, and pydefect 0.10.1 for the correction", "known_error": "This sort of defect wasn't checked systematically, but donors' levels deeper than 0.1 eV were 0.4 eV from measured ones on average, and anion vacancies' 0.6 eV; any level at which the 4f shell of Pm gains or loses an electron is missing, and so is any charge that needs one; formation energies were 0.5 eV off for Schottky and Frenkel pairs, nearly all in halides, and a like calculation of neutral oxygen vacancies was 0.8 eV off."}, "notes": ["Charges from +4 to −2 were calculated, in a supercell of 60 atoms whose images lie 10.9 Å apart. There, at one mean-value k-point, away from Γ, VASP relaxed 22 defect structures with PBEsol, and then, with r²SCAN+rVV10, the best at each charge that the defect held. A relaxation stops, often at its first step in the second functional, once it is predicted to gain under 4 meV more in the first or 8 meV in the second, and that gain is counted. One that runs out of steps may have up to 50 meV left. The size correction (after Kumagai and Oba) uses a static permittivity of 40 to 90 by axis. Of two sites it is on the one that is lowest at a charge of 0, by 0.06 eV in PBEsol. Its other charges were started only there, and on another site its levels may differ.", "The 4f electrons of Pm are held in the core, so any band edge, level or trapping that they would bring is left out.", "The remaining notes are on the crystal's structure and ground state.", "Without spin–orbit coupling, the gap in r²SCAN+rVV10 of a compound of Pb, Bi or Po can be far wider than the real one, as it is in PbTe and Bi₂Te₃.", "With spin–orbit coupling a gap in r²SCAN+rVV10 is usually too narrow, so it needn't be nearer the real one than the gap without."], "caution": "Some of these results are doubtful; see the notes after them.", "structure": {"cell": {"a": 10.984, "b": 13.597, "c": 6.538}, "sites": [["Bi", "4a", 0, 0.1019, 0], ["Bi", "8b", 0.1861, 0.3959, 0.0706], ["Ga", "4a", 0, 0.3022, 0.6146], ["S", "4a", 0, 0.2798, 0.2744], ["S", "4a", 0, 0.4553, 0.7572], ["S", "8b", 0.1608, 0.028, 0.2877], ["S", "8b", 0.1639, 0.2353, 0.7826]], "relaxed_in": "r²SCAN+rVV10", "starting_structure": "a calculated one from the Alexandria database"}, "values": {"host_band_gap_eV": 2.14, "stable_charges": [3, 2, 0], "further_charges_may_be_stable": true, "transition_levels": [{"charges": "+3/+2", "above_valence_band_eV": 0.37, "below_conduction_band_eV": 1.77}, {"charges": "+2/0", "above_valence_band_eV": 0.72, "below_conduction_band_eV": 1.42}], "formation_energy_with_fermi_level_at_valence_band_top_eV": {"+4": -1.5, "+3": -1.97, "+2": -1.6, "0": -0.16}, "formation_energy_with_fermi_level_in_mid_gap_eV": -0.16, "growth_for_these_energies": {"favours_the_defect": "most", "chemical_potentials_from_elements_at_0_K_eV": {"Pm": -5.51, "Bi": -0.56}, "in_equilibrium_with": ["the phases into which the crystal would decompose, in its place", "solid Bi₂S₃ from the Materials Project", "solid Ga₂S₃ from the Materials Project", "solid Pm₃GaS₆ (structure by analogy)"]}, "unpaired_electrons_outside_4f_shells": {"+3": 1, "+2": 0, "0": 0}, "capture_of_a_carrier": {"charge_before": 3, "captures": "electron", "zero_phonon_line_eV": 1.77, "relaxation_energy_eV": 0.41, "mean_phonon_energy_meV": 36, "huang_rhys_factor": 11.4, "classical_barrier_to_nonradiative_capture_eV": 1.12, "emission_peak_if_radiative_eV": 1.36, "emission_width_at_300_K_eV": 0.37}}, "ground_state": {"method": "r²SCAN+rVV10", "program": "our DFT code", "energy_above_hull_meV_per_atom": 34, "magnetic_order": "none"}, "notes_on_the_results": {"notes": ["Its formation energy is below zero at every Fermi level, so either the crystal takes up this defect in bulk, or a competing phase that would limit it isn't listed.", "Aligned by the mean electrostatic potential, HSE06's valence-band top lies 0.29 eV below r²SCAN+rVV10's, and its conduction-band bottom 0.14 eV above r²SCAN+rVV10's, whose gap is 1.71 eV with the supercell's settings. These values leave out spin–orbit coupling, which narrows the ground state's gap by 0.51 eV. Unless it is said below, a deep level stays put while those edges move, so its depth changes by that edge's shift.", "The level (+2/0) takes more than one electron at once, and there the charge +1 lies at most 0.72 eV higher (which is what a free hole adds to the charge of 0), so the size of any negative U isn't known.", "At a charge of 0, it has 7 S at 2.75 to 2.96 Å, where Bi had 7 S at 2.71 to 3.12 Å. At a charge of +2, it has 7 S at 2.75 to 2.96 Å, where Bi had 7 S at 2.71 to 3.12 Å, and lies 0.4 Å off the site, and two S have formed a bond of 2.12 Å. At a charge of +3, with one unpaired electron and 70% of the atoms' spin on two S, it has 7 S at 2.73 to 2.94 Å, where Bi had 7 S at 2.71 to 3.12 Å, and lies 0.4 Å off the site, and one S atom has moved 0.8 Å off its site, and two S have formed a bond of 2.01 Å.", "These energies put the crystal 34 meV per atom above its competing phases of other formulas, so it is taken as level with them, which narrows the chemical potentials' range or fixes them.", "At a charge of +3 the defect can capture an electron from the conduction-band bottom, which frees 1.77 eV. The atoms then move, by 4.8 amu^½ Å in mass-weighted distance, and give 0.41 eV to phonons, so the emission peaks at 1.36 eV. Of that relaxation, 0.12 eV is the correction for the cell's size, mostly for the ions' polarisation beyond it. The motion and its forces are only those within the cell. By the forces that set off that motion, the phonons' mean energy is 36 meV, and so the Huang–Rhys factor is 11. That makes the band 0.29 eV wide at half its height in the cold, and 0.37 eV at 300 K. The two states' parabolas cross 1.1 eV up, which is the classical barrier to capture without light. Any error in HSE06's gap passes into these energies. Stiff modes rule the phonons' mean energy, so the Huang–Rhys factor is a lower bound. This isn't the light of a transition within Pm's own d or f shells, which wasn't calculated. In our tests in GaN, this method's emission peaks were 0.15 to 0.9 eV too low.", "With the Fermi level less than 0.80 eV above the valence-band top its energy is below zero, so it would form until it had pushed the Fermi level back.", "At a charge of +4, where it isn't stable, the last carriers may be the band's own, which only so small a cell holds near the defect. An electron that might trap itself beside it wasn't sought. This Pm has no valence electron left to give once the defect's charge is 0, so at +2 the further holes are on the host's atoms. Only the nearest neighbours are listed, so longer bonds may be left out."]}, "run_times": {"this_property": ["Our DFT code, r²SCAN single point, 2 runs (20 atoms): 16 s (24 k-points) and 53 s (90 k-points) on 4 vCPUs (AMD EPYC).", "Our DFT code, r²SCAN single point with band energies, 2 runs (20 atoms, 24 k-points): 20 s (bands at 36 k-points) and 21 s (bands at 50 k-points) on 16 vCPUs (AMD EPYC).", "Our DFT code, r²SCAN single point with band energies (20 atoms, 24 k-points, bands at 7 k-points): 23 s on 4 vCPUs (AMD EPYC).", "Our DFT code, HSE06 single point with band energies (20 atoms, 36 k-points, bands at 6 k-points): 2.6 min on 32 vCPUs (Intel Xeon).", "Our DFT code, r²SCAN single point with band energies (20 atoms, 54 k-points, bands at 4 k-points): 37 s on 4 vCPUs (Intel Xeon).", "Our DFT code, r²SCAN DFPT Γ-point phonons, permittivity and Born charges with their ground state (20 atoms, 36 k-points, further k-points of its own for the field's response): 2.5 min on 16 vCPUs (Intel Xeon).", "Our DFT code, r²SCAN DFPT Γ-point phonons with their ground state (20 atoms, 120 k-points): 8.0 min on 16 vCPUs (Intel Xeon).", "pydefect, finite-size charge corrections, 23 runs: 1 to 4 s each on 4 vCPUs, summing to 59 s.", "Its runs, timed or not, include those on the perfect crystal, and any on an element, but not those behind its hull of competing phases."]}}